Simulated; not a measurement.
{"formula": "HfSiTe4", "space_group": "Cmc2_1", "property": "refractive index and optical absorption", "method": {"name": "r²SCAN+rVV10 by independent particles, moved to HSE06's gap, without excitons, local fields, phonons or spin–orbit coupling", "program": "dft", "known_error": "In our tests on 54 crystals with direct gaps over 1.2 eV, it missed the refractive index measured below the gap by 3% on average, while Abbe numbers were about a quarter too high, and absorption near the edge was often only half the measured."}, "notes": ["Local fields would lower the index and the absorption most for light polarised perpendicular to its layers. In our tests on four layered semiconductors, that index less the one within the layers was 0.2 to 0.6 too high, so a large birefringence may be half the real one, and a small one many times too small or of the wrong sign. If p, d or f levels of Te form a band edge, spin–orbit coupling mixes them, which can brighten a weak or forbidden transition, though not one that parity forbids, and can shrink the spread between polarisations.", "Coordinates of k are in the reciprocal axes of the conventional cell.", "The remaining notes are on the crystal's structure and ground state.", "Without spin–orbit coupling, a narrow gap in r²SCAN+rVV10 of a compound of Sb, Te, Hg or Tl can be too wide as well as too narrow."], "caution": "Some of these results are doubtful; see the notes after them.", "values": {"refractive_index_at_long_wavelengths": 3.57, "electronic_permittivity": 12.8, "refractive_index_at_589_nm": 4.14, "refractive_index_at_589_nm_by_polarisation": {"along a": 4.21, "along b": 3.83, "along c": 4.37}, "birefringence_at_long_wavelengths": 0.498, "birefringence_at_589_nm": 0.534, "abbe_number": null, "onset_of_direct_absorption_at_1_per_μm_eV": 1.29, "onset_above_band_gap_eV": 0.45, "onset_of_direct_absorption_at_10_per_μm_eV": 1.7, "direct_absorption_at_589_nm_per_μm": 17, "efficiency_of_an_ideal_solar_cell_0.5_μm_thick_by_direct_absorption_percent": 20.4}, "structure": {"cell": {"a": 3.967, "b": 16.056, "c": 10.93}, "sites": [["Hf", "4a", 0, 0.1551, 0], ["Si", "4a", 0, 0.2691, 0.1898], ["Te", "4a", 0, 0.1258, 0.7224], ["Te", "4a", 0, 0.2206, 0.4184], ["Te", "4a", 0, 0.3976, 0.6871], ["Te", "4a", 0, 0.4793, 0.4669]], "relaxed_in": "r²SCAN+rVV10", "starting_structure": "a calculated one from the Alexandria database"}, "ground_state": {"method": "r²SCAN+rVV10", "program": "dft", "energy_above_hull_meV_per_atom": 31, "magnetic_order": "none"}, "notes_on_the_results": {"notes": ["Every transition is moved up by 0.33 eV, which makes the least direct gap 0.90 eV, as in HSE06. The band gap in HSE06 is 0.85 eV, and without phonons nothing is absorbed between the two.", "The transition across r²SCAN+rVV10's least direct gap, at the zone-boundary point k = (0, 1, 0), is weak: its Kane energy 2|p|²/m is 0.05 eV, as a mean over polarisations (0.00 along a, 0.15 along b and 0.00 along c). The first transition at that point whose mean Kane energy is 1 eV or more lies 0.92 eV higher.", "Direct absorption that is under 1 per μm, but can still matter in a thick piece, begins at the least direct gap of 0.90 eV.", "Some polarisation reaches 1 per μm at 1.22 eV, and at 1.38 eV all of them do, a spread of 0.16 eV. By axis, it is first reached at 1.30 eV along a, 1.38 eV along b and 1.22 eV along c.", "Up to 8 eV, the mean ε₂, smoothed by 0.1 eV, has a peak of 16 at 3.8 eV.", "Light of 589 nm lies above the direct gap, so the index there is the real part of a complex one, which we haven't tested and which can change fast with the wavelength. The mean index rises by 0.0463 from 656 to 486 nm, for an Abbe number of 67.8, which doesn't count, since the crystal absorbs at or near those wavelengths.", "Sunlight (AM1.5G) offers 52.4 mA/cm² above the band gap of 0.85 eV, of which a film 500 nm thick on a mirror, with no reflection at its front, absorbs 39.9 by direct transitions. With only the radiative loss of a perfect absorber with that gap, a film's efficiency would be 20.4%.", "Spin–orbit coupling, which is left out, narrows the least direct gap by 0.10 eV, and may move the onsets by as much.", "The onsets share the error of HSE06's gap. In our tests on 27 semiconductors to which it gave under 1 eV, HSE06 missed the measured gap by 0.2 eV on average."]}, "run_times": {"this_property": ["HSE06 single point with band energies (12 atoms, 81 k-points, bands at 6 k-points): 75 s on 16 vCPUs (AMD EPYC).", "r²SCAN+rVV10 single point with independent-particle optics (12 atoms, 120 k-points, 60-point k-mesh for the optics, 166 bands, k·p interpolation between the k-points): 2.1 min on 4 vCPUs (AMD EPYC).", "r²SCAN+rVV10 single point with independent-particle optics (12 atoms, 120 k-points, 1 k-point for the optics, 30 empty bands): 81 s on 4 vCPUs (AMD EPYC).", "Together these used 34 vCPU-minutes."]}}